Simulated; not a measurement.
{"formula": "Ca2TaWO6", "space_group": "P2_1/m", "property": "effective masses", "method": {"name": "r²SCAN+U without spin–orbit coupling or phonons, as the bare bands' conductivity masses, averaged over each edge's carriers at 300 K", "program": "The DFT code and BoltzTraP2 26.3.1"}, "notes": ["A carrier's mass is the harmonic mean over directions.", "The distance to the next band is the least at one k-point, among the states within 0.1 eV of the edge.", "Spin–orbit coupling on its heavy atoms can change the masses markedly.", "The moments are held in their order, which a real crystal may have lost at 300 K. Another order, even of nearly the same energy, can halve or double a heavy mass.", "These masses can depend strongly on the U, and with the same U two codes differed by a quarter in one of our tests. Real carriers in such a crystal may hop as small polarons, which are left out.", "The remaining notes are on the crystal's structure and ground state.", "The gap in r²SCAN+U may be too narrow, but a U on Mo or W can also open a gap in a crystal that is really a metal.", "The magnetic orders were compared without spin–orbit coupling, which is strong on W, and can change which is lowest.", "r²SCAN+U can choose the wrong magnetic order, or give one to a crystal that really has none."], "caution": "Some of these results are doubtful; see the notes after them.", "structure": {"cell": {"a": 5.49, "b": 7.862, "c": 5.686, "beta": 90.19}, "sites": [["Ca", "2e", 0.0101, 0.25, 0.5449], ["Ca", "2e", 0.4902, 0.25, 0.0602], ["Ta", "2a", 0, 0, 0], ["W", "2d", 0.5, 0, 0.5], ["O", "2e", 0.6103, 0.25, 0.4521], ["O", "2e", 0.9079, 0.25, 0.9661], ["O", "4f", 0.1888, 0.0502, 0.2867], ["O", "4f", 0.2916, 0.0475, 0.8093]], "relaxed_in": "r²SCAN+U (U = 3 eV on W)", "starting_structure": "a calculated one from the Materials Project"}, "values": {"electron_mass_mₑ": 2.8, "electron_masses_by_direction_mₑ": {"along b": 1.2, "at 13° from c": 4.7, "at 13° from the normal to the bc plane": 24}, "electron_density_of_states_mass_mₑ": 4.0, "effective_density_of_conduction_states_at_300_K_per_cm3": 2e+20, "distance_to_the_next_conduction_band_of_its_spin_eV": 0.0, "hole_mass_mₑ": 3.1, "hole_masses_by_direction_mₑ": {"along b": 1.6, "along a": 3.9, "along c": 17}, "hole_density_of_states_mass_mₑ": 5.3, "effective_density_of_valence_states_at_300_K_per_cm3": 3.1e+20, "distance_to_the_next_valence_band_of_its_spin_eV": 0.0}, "ground_state": {"method": "r²SCAN+U", "program": "dft", "energy_above_hull_meV_per_atom": 86, "magnetic_order": "antiferromagnetic"}, "notes_on_the_results": {"notes": ["Two bands of one spin meet at the valence top, to within 5 meV.", "The magnetic cell is twice as large as the crystal's primitive cell. That folds the bands, so the next band can be the same one, brought from another wavevector.", "The remaining notes are on the crystal's structure and ground state.", "Another structure of this formula, one from the Materials Project in space group P2_1/c, lies 21 meV per atom below the crystal.", "The lowest calculated mixture of competing phases rests on the fitted energy of W, with which that metal's compounds are usually off by 0.1 eV for each of its atoms, and seldom by over 0.3. Alloys and other metal-rich compounds of W are left out in r²SCAN+U, and one of them might lower the mixture."], "on_the_method": {"known_error": "We have no test on magnets or on bands as narrow as its holes', whose masses depend strongly on the functional and the U, and whose real carriers often hop as small polarons."}}, "run_times": {"this_property": ["r²SCAN+U single point with band energies, 5 runs (40 atoms, 90 k-points, spin-polarised): from 91 s (bands at 262 k-points) to 5.6 min (bands at 258 k-points) on 16 vCPUs, summing to 15 min.", "BoltzTraP2, band interpolation and Boltzmann transport (40 atoms, 22 bands, 518 irreducible k-points): 7 s on 4 vCPUs (AMD EPYC).", "Together these used 4.1 vCPU-hours."]}}